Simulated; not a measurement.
{"formula": "Sc3Co2Ga4", "space_group": "C2/m", "property": "magnetic moments under pressure", "method": {"name": "r²SCAN, from cells of slightly less and more volume with the shape and atoms relaxed, at 0 K", "program": "dft", "known_error": "In our tests of r²SCAN on three strongly magnetic metals, the net moment's fall with pressure was within 12% of the measured one in two of them, but three times too small in YFe₂, and in 29 crystals whose d ln m/d ln V was 1 or more, another meta-GGA found no magnetic order in half, and typically differed by a factor of two in the rest."}, "notes": ["The remaining notes are on the crystal's structure and ground state.", "r²SCAN puts the magnetic metals Cr, Fe and Co too low in energy beside many of their compounds, so one that has been made can seem unstable, most of all where that element is among its competing phases.", "r²SCAN can give a metal moments that are too large, or that the real one lacks, and can choose the wrong order."], "caution": "The crystal's structure or ground state is in some doubt; see the notes after the results.", "values": {"log_moment_slope_with_log_volume": 1.78, "hydrostatic_bulk_modulus_GPa": 89.8}, "structure": {"cell": {"a": 10.009, "b": 4.122, "c": 7.845, "beta": 109.78}, "sites": [["Sc", "2a", 0, 0, 0], ["Sc", "4i", 0.3629, 0, 0.3174], ["Co", "4i", 0.3217, 0, 0.6473], ["Ga", "4i", 0.0881, 0, 0.4048], ["Ga", "4i", 0.2814, 0, 0.9269]], "relaxed_in": "r²SCAN", "starting_structure": "a calculated one from the Alexandria database"}, "ground_state": {"method": "r²SCAN", "program": "dft", "energy_above_hull_meV_per_atom": 59, "magnetic_order": "antiferromagnetic"}, "notes_on_the_results": {"notes": ["With 2% less and more volume (steps of 0.02 in ln V), and the shape and atoms relaxed, in the same magnetic order, the pressure changes by +1.86 and −1.73 GPa, which is a bulk modulus of 89.8 GPa. Each 1% of volume changes a by 0.37%, b by 0.23% and c by 0.30%, and the angles too.", "The integral of the spin density's size, which is 0.40 μB per atom, changes by −3.77% when squeezed and by +3.36% when stretched, so d ln m/d ln V is 1.78.", "The remaining notes are on the crystal's structure and ground state.", "In its magnetic order, a distortion shifts atoms by up to 0.03 Å, which is averaged out in the structure that is given."]}, "run_times": {"this_property": ["r²SCAN relaxation in a fixed cell, 11 runs (18 atoms, 324 k-points, spin-polarised): from 2.4 min (2 steps) to 4.5 min (4 steps) on 16 vCPUs (AMD EPYC), summing to 38 min."]}}